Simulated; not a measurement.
{"formula": "Na3PSe3S", "space_group": "R3c", "property": "refractive index and optical absorption", "method": {"name": "r²SCAN by independent particles, moved to HSE06's gap, without excitons, local fields, phonons or spin–orbit coupling", "program": "dft", "known_error": "In our tests on 54 crystals with direct gaps over 1.2 eV, it missed the refractive index measured below the gap by 3% on average, while Abbe numbers were about a quarter too high, and absorption near the edge was often only half the measured."}, "notes": ["The onsets share the error of HSE06's gap. In our tests on 150 semiconductors to which it gave 1 to 4 eV, HSE06 missed the measured gap by 0.3 eV on average, and was up to about 1 eV too narrow in ionic ones.", "The remaining notes are on the crystal's structure and ground state.", "The gap in r²SCAN is typically 20 to 30% too narrow, by our tests."], "values": {"refractive_index_at_long_wavelengths": 2.17, "electronic_permittivity": 4.72, "refractive_index_at_589_nm": 2.28, "refractive_index_at_589_nm_by_polarisation": {"across c": 2.3, "along c": 2.23}, "birefringence_at_long_wavelengths": 0.053, "birefringence_at_589_nm": 0.07, "abbe_number": null, "onset_of_direct_absorption_at_1_per_μm_eV": 3.44, "onset_above_band_gap_eV": 1.16, "onset_of_direct_absorption_at_10_per_μm_eV": 4.23, "direct_absorption_at_589_nm_per_μm": 0, "efficiency_of_an_ideal_solar_cell_0.5_μm_thick_by_direct_absorption_percent": 2.0}, "structure": {"cell": {"a": 10.445, "c": 12.086}, "sites": [["Na", "18b", 0.0231, 0.4804, 0], ["P", "6a", 0, 0, 0.0174], ["Se", "18b", 0.102, 0.2319, 0.0784], ["S", "6a", 0, 0, 0.349]], "relaxed_in": "r²SCAN", "starting_structure": "a guess, made by putting other elements into another crystal's structure, and relaxing or resizing it with learned potentials"}, "ground_state": {"method": "r²SCAN", "program": "dft", "energy_above_hull_meV_per_atom": 0, "magnetic_order": "none"}, "notes_on_the_results": {"notes": ["Every transition is moved up by 0.57 eV, which makes the least direct gap 2.28 eV, as in HSE06. That is also its band gap.", "The transition across r²SCAN's least direct gap, at Γ, is forbidden or nearly so: its Kane energy 2|p|²/m is under 0.01 eV. The first transition at that point whose mean Kane energy is 1 eV or more lies 1.86 eV higher.", "Direct absorption that is under 1 per μm, but can still matter in a thick piece, begins at the least direct gap of 2.28 eV.", "Some polarisation reaches 1 per μm at 3.41 eV, and at 3.57 eV all of them do, a spread of 0.16 eV. By axis, it is first reached at 3.41 eV across c and 3.57 eV along c.", "Up to 9 eV, the mean ε₂, smoothed by 0.1 eV, has peaks of 7.9 at 4.8 eV, 6.5 at 5.7 eV and 6.9 at 7.7 eV.", "The mean index rises by 0.0868 from 656 to 486 nm, for an Abbe number of 14.7, which doesn't count, since the crystal absorbs at or near those wavelengths.", "Sunlight (AM1.5G) offers 9.3 mA/cm² above the band gap of 2.28 eV, of which a film 500 nm thick on a mirror, with no reflection at its front, absorbs 1.1. With only the radiative loss of a perfect absorber with that gap, a film's efficiency would be 2.0%."]}, "run_times": {"this_property": ["HSE06 single point (16 atoms, 32 k-points): 23 s on 16 vCPUs (Intel Xeon).", "r²SCAN single point with independent-particle optics (16 atoms, 54 k-points, 157 bands, k·p interpolation between the k-points): 1.8 min on 4 vCPUs (Intel Xeon).", "r²SCAN single point with independent-particle optics (16 atoms, 54 k-points, 1 k-point for the optics, 28 empty bands): 44 s on 4 vCPUs (Intel Xeon).", "Together these used 16 vCPU-minutes."]}}